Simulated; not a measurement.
{"formula": "Gd2PtAl6Si4", "space_group": "R-3m", "property": "optical response and colour of a metal", "method": {"name": "r²SCAN", "program": "dft", "known_error": "In our tests on 21 metals, its reflectance near 633 nm missed the measured one by 4 percentage points in the median, but by 19 to 28 in copper, TiN and AuAl₂, and in an earlier test by 38 in VN."}, "notes": ["The spectrum is that of independent particles, without local fields or spin–orbit coupling. The free electrons' damping isn't calculated, but taken as 0.1 eV. The transitions between bands are smeared by 0.1 eV, and their lifetimes, which would smooth peaks and dips, are left out.", "A reflectance is a flat surface's at normal incidence, and the colour is that of its mirror reflection in daylight. They and ε are means over polarisations. The film is free-standing and has that mean ε, and the sunlight is AM1.5G. The sphere is far smaller than the wavelength, and a value for a range is a mean over photon energy. The dip is the lowest clear local minimum from 390 to 750 nm, and its place is only rough.", "These are the figures of the magnetic order that is given, and can change much with that order. The plasma energy and colour can be far off if the moments are false. r²SCAN misplaces the f levels of Gd, so the transitions from or to them are unreliable.", "The lowest plasmon is taken as the first energy at which ε₁ rises through zero with an ε₂ under 2, or under 5 if that zero is sharp. The strongest peak of energy loss can lie far higher. Over 8 eV ε₁ often grazes zero, so the plasmon can be many eV wide, and another zero could have counted. Its energy hasn't been tested against measurement.", "The remaining notes are on the crystal's structure and ground state.", "r²SCAN can choose the wrong magnetic order in a metal."], "caution": "The crystal's structure or ground state is in some doubt; see the notes after the results.", "structure": {"cell": {"a": 4.154, "c": 51.229}, "sites": [["Gd", "6c", 0, 0, 0.4334], ["Pt", "3a", 0, 0, 0], ["Al", "6c", 0, 0, 0.0493], ["Al", "6c", 0, 0, 0.1848], ["Al", "6c", 0, 0, 0.3183], ["Si", "6c", 0, 0, 0.1353], ["Si", "6c", 0, 0, 0.2668]], "relaxed_in": "r²SCAN", "starting_structure": "a measured one from the Crystallography Open Database"}, "values": {"unscreened_plasma_energy_of_free_electrons_eV": 3.8, "least_unscreened_plasma_energy_over_polarisations_eV": 1.85, "polarisation_of_plasmon_and_onset": "across c", "lowest_plasmon_eV": 15.93, "interband_onset_eV": null, "reflectance_percent": {"450 nm": 48, "550 nm": 50, "633 nm": 52, "650 nm": 52}, "permittivity_at_633_nm": {"ε1": 7.1, "ε2": 23}, "dip_in_reflectance": {"wavelength_nm": 480, "reflectance_percent": 46}, "interband_ε2": {"0.5 eV": 16, "0.75 eV": 15, "1 eV": 20, "1.25 eV": 18, "1.5 eV": 18, "2 eV": 23, "3 eV": 17, "5 eV": 12}, "colour_CIELAB": {"L*": 76, "a*": 2, "b*": 3, "C*": 4}, "sunlight_absorbed_by_an_opaque_piece_percent": 49, "daylight_through_a_10_nm_film_percent": 23, "width_of_hyperbolic_range_eV": 0.0, "absorption_of_a_small_sphere_in_water_um2_per_um3": {"400 to 700 nm": 12, "700 to 1350 nm": 5.3}, "mean_interband_ε2_from_800_to_2500_nm": 18}, "ground_state": {"method": "r²SCAN", "program": "dft", "energy_above_hull_meV_per_atom": 0, "magnetic_order": "ferromagnetic", "kind_of_order_is_decided_in_this_method": false}, "notes_on_the_results": {"notes": ["The free electrons' plasma energy is 3.80 eV (4.5 across c and 1.9 along c). The plasmon is given for light polarised across c, where the crystal conducts best. That polarisation's ε₁ first rises through zero at 0.92 eV, but with an ε₂ of 20 that is too damped to count as a plasmon. The lowest zero that is sharp, or has little loss, is the plasmon at 15.93 eV.", "Up to 8 eV, the mean ε₂ of the transitions between bands has a local peak of 23 at 2.0 eV. For light polarised across c, the ε₂ of the transitions between bands is already over 1 at 0.3 eV, the lowest energy that is looked at, so no onset is given. A clear window, in which it stays under 1 just above the plasmon, is looked for only where the plasmon lies under 5 eV.", "The absorption of a small sphere of it in water has no strong, clear peak between 0.5 and 5 eV, but rises to 43 μm² per μm³ by 5 eV. The sphere's plasmon needs ε₁ near −3.5 and a small ε₂.", "From 0.37 eV to 0.91 eV, ε₁ is negative for one polarisation and positive for another, and that is the widest of several such stretches. But to count as hyperbolic it has to be larger in size than ε₂ in both, and no such range is 0.05 eV wide. Within that stretch it comes nearest at 0.69 eV, where ε is −20 + 19i across c and 19 + 20i along c.", "The remaining notes are on the crystal's structure and ground state.", "The magnetic order is undecided, since the lowest states are too close to rank with confidence.", "A further run with spin–orbit coupling ended with markedly other moments than the ground state's, which may or may not be the coupling's doing."]}, "run_times": {"this_property": ["r²SCAN single point with independent-particle optics (13 atoms, 512 k-points, 103 empty bands, spin-polarised): 12 min on 16 vCPUs (AMD EPYC)."]}}